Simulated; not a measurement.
{"series": "Guests in place of Rh at the Σ5 (310)[001] symmetric tilt boundary of RhAl (CsCl type)", "what_changes": "the guest", "about": "These values are gathered from the members' own records, and the series may have further members that aren't given here. A pair of members is compared in the methods that have both. The methods disagree on it if two put it in opposite orders, each by more than any stated margin, and it's otherwise too close to tell if one is within that margin. Signs are counted likewise. A percentage is null where the mean size is within the margin. Agreement between methods doesn't show that they're right.", "quantities": [{"quantity": "segregation energy, in eV: the guest's lowest form at the boundary less its lowest in the bulk, so negative where it's bound", "methods_and_checks": [{"for": ["Mg in place of Rh", "Al in place of Rh", "Si in place of Rh", "P in place of Rh", "Ti in place of Rh", "Ni in place of Rh", "Cu in place of Rh", "Zn in place of Rh", "Ge in place of Rh", "Zr in place of Rh", "Nb in place of Rh", "Mo in place of Rh", "Ru in place of Rh", "Ag in place of Rh", "Sn in place of Rh", "Ta in place of Rh", "W in place of Rh"], "about": "r²SCAN relaxations, from a learned potential's search, with the other methods as single points on those structures, scaled to their own lattices. They're at 0 K, with one guest in a small periodic cell. A guest is kept to its named sort of site, in the bulk too, though it may prefer another. In our tests on 6 cases in conducting compounds, twice the area moved the lowest segregation energy by 0.03 eV on average (3% of the mean size, and at most 0.05 eV), and the change in the work of separation by 0.02 eV on average (2% of the mean size, and at most 0.03 eV). Harder searches on other potentials found a form over 0.05 eV lower, in the bulk or at the boundary, in 1 of 20 random cases, and on the faces in 1 of 20. The wider cells were of NiAl, RuAl and TiN, the searches were in those, ZrN and TaN, and neither had a silicide or an antisite. Too few measurements could be compared to pass or fail our segregation energies in conducting compounds. Against the only one, a loosely measured free energy in NiAl, r²SCAN bound the guest too strongly, by 438% of the measured size."}, {"for": ["S in place of Rh", "Cl in place of Rh"], "about": "r²SCAN relaxations, from a learned potential's search, with the other methods as single points on those structures, scaled to their own lattices. They're at 0 K, with one guest in a small periodic cell. A guest is kept to its named sort of site, in the bulk too, though it may prefer another. In our tests on 6 cases in conducting compounds, twice the area moved the lowest segregation energy by 0.03 eV on average (3% of the mean size, and at most 0.05 eV), and the change in the work of separation by 0.02 eV on average (2% of the mean size, and at most 0.03 eV). Harder searches on other potentials found a form over 0.05 eV lower, in the bulk or at the boundary, in 1 of 20 random cases, and on the faces in 1 of 20. The wider cells were of NiAl, RuAl and TiN, the searches were in those, ZrN and TaN, and neither had a silicide or an antisite. The perfect crystal's energy, from which a segregation energy counts, is corrected to a cell of 432 sites, by r²SCAN's change there, in every method. Too few measurements could be compared to pass or fail our segregation energies in conducting compounds. Against the only one, a loosely measured free energy in NiAl, r²SCAN bound the guest too strongly, by 438% of the measured size."}, {"for": ["Mn in place of Rh", "Co in place of Rh"], "about": "r²SCAN relaxations, from a learned potential's search, with the other methods as single points on those structures, scaled to their own lattices. They're at 0 K, with one guest in a small periodic cell. A guest is kept to its named sort of site, in the bulk too, though it may prefer another. In our tests on 6 cases in conducting compounds, twice the area moved the lowest segregation energy by 0.03 eV on average (3% of the mean size, and at most 0.05 eV), and the change in the work of separation by 0.02 eV on average (2% of the mean size, and at most 0.03 eV). Harder searches on other potentials found a form over 0.05 eV lower, in the bulk or at the boundary, in 1 of 20 random cases, and on the faces in 1 of 20. The wider cells were of NiAl, RuAl and TiN, the searches were in those, ZrN and TaN, and neither had a silicide or an antisite. Too few measurements could be compared to pass or fail our segregation energies in conducting compounds. Against the only one, a loosely measured free energy in NiAl, r²SCAN bound the guest too strongly, by 438% of the measured size."}], "members": [{"member": "Mg in place of Rh", "r²SCAN": -1.66, "PBEsol": -1.65, "RPBE": -1.57}, {"member": "Al in place of Rh", "r²SCAN": -2.02, "PBEsol": -2.0, "RPBE": -1.88}, {"member": "Si in place of Rh", "r²SCAN": -2.6, "PBEsol": -2.39, "RPBE": -2.28}, {"member": "P in place of Rh", "r²SCAN": -2.61, "PBEsol": -2.35, "RPBE": -2.21}, {"member": "S in place of Rh", "r²SCAN": -2.05, "PBEsol": -1.85, "RPBE": -1.71}, {"member": "Cl in place of Rh", "r²SCAN": -2.36, "PBEsol": -2.04, "RPBE": -1.97}, {"member": "Ti in place of Rh", "r²SCAN": -1.47, "PBEsol": -1.48, "RPBE": -1.36}, {"member": "Mn in place of Rh", "r²SCAN": -0.81, "PBEsol": 0.05, "RPBE": -0.27}, {"member": "Co in place of Rh", "r²SCAN": -0.14, "PBEsol": -0.08, "RPBE": -0.08}, {"member": "Ni in place of Rh", "r²SCAN": -0.62, "PBEsol": -0.6, "RPBE": -0.56}, {"member": "Cu in place of Rh", "r²SCAN": -1.08, "PBEsol": -1.06, "RPBE": -1.0}, {"member": "Zn in place of Rh", "r²SCAN": -1.63, "PBEsol": -1.58, "RPBE": -1.51}, {"member": "Ge in place of Rh", "r²SCAN": -2.24, "PBEsol": -2.08, "RPBE": -1.93}, {"member": "Zr in place of Rh", "r²SCAN": -2.74, "PBEsol": -2.56, "RPBE": -2.36}, {"member": "Nb in place of Rh", "r²SCAN": -1.79, "PBEsol": -1.73, "RPBE": -1.58}, {"member": "Mo in place of Rh", "r²SCAN": -0.56, "PBEsol": -0.52, "RPBE": -0.45}, {"member": "Ru in place of Rh", "r²SCAN": 0.16, "PBEsol": 0.16, "RPBE": 0.15}, {"member": "Ag in place of Rh", "r²SCAN": -1.45, "PBEsol": -1.37, "RPBE": -1.3}, {"member": "Sn in place of Rh", "r²SCAN": -2.96, "PBEsol": -2.81, "RPBE": -2.65}, {"member": "Ta in place of Rh", "r²SCAN": -1.99, "PBEsol": -1.95, "RPBE": -1.79}, {"member": "W in place of Rh", "r²SCAN": -0.88, "PBEsol": -0.81, "RPBE": -0.71}], "agreement": {"margin": 0.05, "PBEsol against r²SCAN": {"on_each_member's_sign": {"agree": 20, "disagree": 0, "too_close_to_tell": 1}, "on_each_pair's_order": {"agree": 199, "disagree": 4, "too_close_to_tell": 7}, "mean_difference": 0.133, "mean_absolute_difference_as_percent_of_the_mean_size": 8.3, "mean_absolute_difference_in_changes_between_members_as_percent_of_their_mean_size": 16.4}, "RPBE against r²SCAN": {"on_each_member's_sign": {"agree": 21, "disagree": 0}, "on_each_pair's_order": {"agree": 199, "disagree": 3, "too_close_to_tell": 8}, "mean_difference": 0.213, "mean_absolute_difference_as_percent_of_the_mean_size": 13.3, "mean_absolute_difference_in_changes_between_members_as_percent_of_their_mean_size": 16.2}}}, {"quantity": "change in the ideal work of separation, in eV for each guest, when the boundary is parted into two free faces, with the guest in its lowest form on or just under either face", "methods_and_checks": [{"for": ["Mg in place of Rh", "Al in place of Rh", "Si in place of Rh", "P in place of Rh", "S in place of Rh", "Cl in place of Rh", "Ti in place of Rh", "Ni in place of Rh", "Cu in place of Rh", "Zn in place of Rh", "Ge in place of Rh", "Zr in place of Rh", "Nb in place of Rh", "Mo in place of Rh", "Ag in place of Rh", "Sn in place of Rh", "Ta in place of Rh", "W in place of Rh"], "about": "r²SCAN relaxations, from a learned potential's search, with the other methods as single points on those structures, scaled to their own lattices. They're at 0 K, with one guest in a small periodic cell. A guest is kept to its named sort of site, in the bulk too, though it may prefer another. In our tests on 6 cases in conducting compounds, twice the area moved the lowest segregation energy by 0.03 eV on average (3% of the mean size, and at most 0.05 eV), and the change in the work of separation by 0.02 eV on average (2% of the mean size, and at most 0.03 eV). Harder searches on other potentials found a form over 0.05 eV lower, in the bulk or at the boundary, in 1 of 20 random cases, and on the faces in 1 of 20. The wider cells were of NiAl, RuAl and TiN, the searches were in those, ZrN and TaN, and neither had a silicide or an antisite. Too few measurements could be compared to pass or fail our changes to cohesion in conducting compounds. r²SCAN had the right sign for 0 of 2 guests that mechanical tests find to strengthen NiAl's boundaries, or for 2 of 2 with the guest left where the cut finds it. No other compound was checked."}, {"for": ["Mn in place of Rh", "Co in place of Rh"], "about": "r²SCAN relaxations, from a learned potential's search, with the other methods as single points on those structures, scaled to their own lattices. They're at 0 K, with one guest in a small periodic cell. A guest is kept to its named sort of site, in the bulk too, though it may prefer another. In our tests on 6 cases in conducting compounds, twice the area moved the lowest segregation energy by 0.03 eV on average (3% of the mean size, and at most 0.05 eV), and the change in the work of separation by 0.02 eV on average (2% of the mean size, and at most 0.03 eV). Harder searches on other potentials found a form over 0.05 eV lower, in the bulk or at the boundary, in 1 of 20 random cases, and on the faces in 1 of 20. The wider cells were of NiAl, RuAl and TiN, the searches were in those, ZrN and TaN, and neither had a silicide or an antisite. Too few measurements could be compared to pass or fail our changes to cohesion in conducting compounds. r²SCAN had the right sign for 0 of 2 guests that mechanical tests find to strengthen NiAl's boundaries, or for 2 of 2 with the guest left where the cut finds it. No other compound was checked."}], "members": [{"member": "Mg in place of Rh", "r²SCAN": -2.2, "PBEsol": -2.34, "RPBE": -1.79}, {"member": "Al in place of Rh", "r²SCAN": -1.96, "PBEsol": -2.07, "RPBE": -1.56}, {"member": "Si in place of Rh", "r²SCAN": -1.01, "PBEsol": -1.06, "RPBE": -0.78}, {"member": "P in place of Rh", "r²SCAN": -1.61, "PBEsol": -1.58, "RPBE": -1.38}, {"member": "S in place of Rh", "r²SCAN": -3.04, "PBEsol": -2.69, "RPBE": -2.73}, {"member": "Cl in place of Rh", "r²SCAN": -4.32, "PBEsol": -4.05, "RPBE": -4.0}, {"member": "Ti in place of Rh", "r²SCAN": -0.1, "PBEsol": -0.24, "RPBE": 0.05}, {"member": "Mn in place of Rh", "r²SCAN": -1.35, "PBEsol": -1.1, "RPBE": -0.89}, {"member": "Co in place of Rh", "r²SCAN": 0.06, "PBEsol": 0.02, "RPBE": 0.01}, {"member": "Ni in place of Rh", "r²SCAN": 0.14, "PBEsol": 0.11, "RPBE": 0.16}, {"member": "Cu in place of Rh", "r²SCAN": -0.11, "PBEsol": -0.24, "RPBE": -0.16}, {"member": "Zn in place of Rh", "r²SCAN": -1.6, "PBEsol": -1.7, "RPBE": -1.39}, {"member": "Ge in place of Rh", "r²SCAN": -2.37, "PBEsol": -2.42, "RPBE": -2.0}, {"member": "Zr in place of Rh", "r²SCAN": -0.35, "PBEsol": -0.37, "RPBE": -0.08}, {"member": "Nb in place of Rh", "r²SCAN": 0.56, "PBEsol": 0.53, "RPBE": 0.6}, {"member": "Mo in place of Rh", "r²SCAN": 0.83, "PBEsol": 0.82, "RPBE": 0.83}, {"member": "Ag in place of Rh", "r²SCAN": -1.16, "PBEsol": -1.14, "RPBE": -1.07}, {"member": "Sn in place of Rh", "r²SCAN": -2.97, "PBEsol": -3.01, "RPBE": -2.6}, {"member": "Ta in place of Rh", "r²SCAN": 0.57, "PBEsol": 0.5, "RPBE": 0.59}, {"member": "W in place of Rh", "r²SCAN": 0.85, "PBEsol": 0.79, "RPBE": 0.8}], "agreement": {"margin": 0.05, "PBEsol against r²SCAN": {"on_each_member's_sign": {"agree": 19, "disagree": 0, "too_close_to_tell": 1}, "on_each_pair's_order": {"agree": 183, "disagree": 1, "too_close_to_tell": 6}, "mean_difference": -0.005, "mean_absolute_difference_as_percent_of_the_mean_size": 7.1, "mean_absolute_difference_in_changes_between_members_as_percent_of_their_mean_size": 8.1}, "RPBE against r²SCAN": {"on_each_member's_sign": {"agree": 18, "disagree": 0, "too_close_to_tell": 2}, "on_each_pair's_order": {"agree": 183, "disagree": 2, "too_close_to_tell": 5}, "mean_difference": 0.188, "mean_absolute_difference_as_percent_of_the_mean_size": 14.9, "mean_absolute_difference_in_changes_between_members_as_percent_of_their_mean_size": 12.1}}}]}